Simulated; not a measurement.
{"formula": "Hf6Zn6O", "space_group": "Fd-3m", "property": "orbital make-up of the electronic states", "method": {"name": "r²SCAN, with Löwdin's projections of the states", "program": "our DFT code", "known_error": "In our tests on 61 crystals, our DFT code and VASP agreed within 0.05 eV on a centre and 1 point on a share nine times in ten, but another choice of orbitals often changes a share by 10 to 60% of itself, and typically moves a centre by 0.1 eV, or by 0.3 for an early metal's d and 0.7 for a metal's p."}, "notes": ["Our DFT code projects the states on free atoms' orbitals, made orthogonal by Löwdin's method, and our own script averages over energy, so counts and shares are approximate.", "A shell's centre is the mean energy of the middle 80% of its filled states, over all its element's atoms, and its marks are the means around their 10% and 90% points. Its count includes its share of the bonds, so a formally empty shell has one too.", "What a shell has below the lowest energy that is counted, as in the 2s bands of N, O and F, is left out, so its count can be short.", "In our tests against measurement (in arXiv:1505.05245 and arXiv:2007.11150), r²SCAN put the d states of Zn and Cd 1.6 to 3.2 eV too high.", "Energies are from the Fermi level, and states are counted down to −12 eV, or −17 for Zn 3d. A shell may have gaps between its marks, so its centre is a mean and needn't be a level. Weight in a distant band can pull a mark far out, and the centre too.", "Densities of states are of both spins, and are converged to about 5%, except beside narrow peaks and in dips. Those at the Fermi level are averaged over about 0.1 eV, so beside a steep edge they take in its tail.", "The rest of the states lies in shells that aren't named, such as most elements' outer s, or in no orbital, as between the atoms. Most metals' empty p shells aren't projected on, so their neighbours' counts and shares take in part of that weight.", "These states are calculated without spin–orbit coupling, which would split Hf 5d."], "values": {"filled_shells": {"Hf 5d": {"electrons_per_atom": 3.3, "centre_eV": -1.81, "lower_mark_eV": -5.9, "upper_mark_eV": -0.2}, "Zn 3d": {"electrons_per_atom": 9.9, "centre_eV": -7.41, "lower_mark_eV": -8.0, "upper_mark_eV": -6.9}, "O 2p": {"electrons_per_atom": 4.8, "centre_eV": -7.09, "lower_mark_eV": -7.8, "upper_mark_eV": -5.0}}, "states_at_the_fermi_level_per_eV_per_atom": 0.8, "mean_states_per_eV_per_atom_in_ranges_from_the_fermi_level": {"−1.5 to 0 eV": 0.67, "−0.3 to 0 eV": 0.78, "0 to 0.3 eV": 0.79, "0 to 1.5 eV": 0.4}, "shares_at_the_fermi_level_percent": {"Hf 5d": 82, "Zn 3d": 2, "the rest": 16}, "states_at_the_fermi_level_per_eV_per_atom_of_its_element": {"Hf 5d": 1.41, "Zn 3d": 0.029, "O 2p": 0.026}}, "structure": {"origin_choice": 2, "cell": {"a": 11.871}, "sites": [["Hf", "48f", 0.4311, 0.125, 0.125], ["Zn", "16c", 0, 0, 0], ["Zn", "32e", 0.2071, 0.2071, 0.2071], ["O", "8b", 0.375, 0.375, 0.375]], "relaxed_in": "r²SCAN", "starting_structure": "a guess, made by putting other elements into another crystal's structure, and relaxing or resizing it with learned potentials"}, "ground_state": {"method": "r²SCAN", "program": "our DFT code", "energy_above_hull_meV_per_atom": 0, "magnetic_order": "none"}, "notes_on_the_results": {"notes": ["Within 1.5 eV of the Fermi level the density of states, per eV and atom and averaged over about 0.1 eV, is highest (0.84) at −0.65 eV. It stays above half of that from −1.88 to +0.38 eV, which reaches beyond those 1.5 eV. Within 1.5 eV of the Fermi level it is lowest (0.070) at +0.55 eV."]}, "run_times": {"this_property": ["Our DFT code, r²SCAN single point with density of states (26 atoms, 5×5×5 k-mesh, 10×10×10 k-mesh for the density of states): 44 s on 16 vCPUs (AMD EPYC)."]}}